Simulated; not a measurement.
{"formula": "Sc2FeGeSi", "space_group": "C2/m", "property": "plasma frequency and Fermi velocity", "method": {"name": "r²SCAN", "program": "The DFT code and BoltzTraP2 26.3.1", "known_error": "In our tests on 28 metals, its plasma frequencies missed the measured ones by 13% in the median and were mostly too high, most of all in the magnets Fe and FeSn, at 1.7 and 2.6 times the measured."}, "notes": ["BoltzTraP2 interpolated the bands from 7348 irreducible k-points. The sums over the Fermi surface are at 300 K, without spin–orbit coupling, averaged over magnetic domains. The plasma frequency is Drude's, unscreened. All electrons are taken to have one mean free path λ, which isn't calculated. Correlations that make electrons heavier are left out.", "These are the figures of the magnetic order that is given, and can change much with that order.", "The remaining notes are on the crystal's structure and ground state.", "r²SCAN puts the magnetic metals Cr, Fe and Co too low in energy beside many of their compounds, so one that has been made can seem unstable, most of all where that element is among its competing phases.", "r²SCAN can give a metal moments that are too large, or that the real one lacks, and can choose the wrong order."], "caution": "The crystal's structure or ground state is in some doubt; see the notes after the results.", "structure": {"cell": {"a": 10.036, "b": 4.038, "c": 9.537, "beta": 117.83}, "sites": [["Sc", "4i", 0.0039, 0, 0.3258], ["Sc", "4i", 0.184, 0, 0.1021], ["Fe", "4i", 0.2803, 0, 0.6414], ["Ge", "4i", 0.3536, 0, 0.4297], ["Si", "4i", 0.4874, 0, 0.1198]], "relaxed_in": "r²SCAN", "starting_structure": "a calculated one from the Open Quantum Materials Database"}, "values": {"plasma_frequency_eV": 1.22, "rms_fermi_velocity_1e5_m_per_s": 1.8, "resistivity_times_mean_free_path_1e-16_ohm_m2": 67.4, "lowest_plasma_frequency_eV": 1.03, "highest_plasma_frequency_eV": 1.46, "resistivity_times_mean_free_path_along_best_axis_1e-16_ohm_m2": 53.8, "resistivity_times_mean_free_path_along_worst_axis_1e-16_ohm_m2": 85.7}, "ground_state": {"method": "r²SCAN", "program": "dft", "energy_above_hull_meV_per_atom": 79, "magnetic_order": "antiferromagnetic"}, "notes_on_the_results": {"notes": ["The plasma frequency is 1.46 eV along b, 1.12 at 17° from c and 1.03 at 17° from the normal to the bc plane, with a root mean square of 1.22. On their own k-mesh, these sums have 0.30 states per eV and atom at the Fermi level.", "The resistivity times λ is 53.8 × 10⁻¹⁶ Ω m² along b, 70.2 at 8° from c and 85.7 at 8° from the normal to the bc plane, with a harmonic mean of 67.4.", "The remaining notes are on the crystal's structure and ground state.", "In its magnetic order, a distortion shifts atoms by up to 0.04 Å, which is averaged out in the structure that is given."]}, "run_times": {"this_property": ["r²SCAN single point with band energies, 27 runs (20 atoms, 392 k-points, spin-polarised): from 72 s (bands at 122 k-points) to 7.8 min (bands at 525 k-points) on 16 vCPUs, summing to 2.1 h.", "BoltzTraP2, band interpolation and Boltzmann transport, 4 runs (20 atoms, 18 bands): from 6 s (122 irreducible k-points) to 31 s (2,498 irreducible k-points) on 4 vCPUs (AMD EPYC), summing to 50 s.", "BoltzTraP2, band interpolation and Boltzmann transport (20 atoms, 18 bands, 7,348 irreducible k-points): 2.2 min on 32 vCPUs (AMD EPYC).", "Together these used 35 vCPU-hours."]}}